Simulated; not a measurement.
{"series": "the reactions of one O vacancy (at O135, a vacancy of O) in a stack of amorphous Al₂O₃ on amorphous InGa₃Zn₂O₈, by the reagent", "what_changes": "the reagent", "about": "These values are gathered from the members' own records, and the series may have further members that aren't given here. A pair of members is compared in the methods that have both. The methods disagree on it if two put it in opposite orders, each by more than any stated margin, and it's otherwise too close to tell if one is within that margin. Signs are counted likewise. A percentage is null where the mean size is within the margin. Agreement between methods doesn't show that they're right.", "quantities": [{"quantity": "the barrier from the start, in eV", "methods_and_checks": ["Plane-wave PAW DFT, with waves that fade out about a cutoff of 510 eV and end at 561, the one k-point (¼, ¼, ¼) and 0.01 eV of Gaussian smearing. A learned potential proposed each route, and r²SCAN and HSE06 each relaxed its ends and its elastic band, unless a member's note says otherwise. The other hybrids are single points on HSE06's path, and the other functionals on r²SCAN's. Each member has its own lowest route, so the partner atoms can differ, as well as what the series changes. A route has a start and an end. Each is this route's own local minimum, with the reactants or the products side by side, and their lowest form can lie well under it. Against 10 measured activation energies of H₂'s reaction with dangling bonds and of the H's loss, with zero-point terms, HSE06 was 0.35 eV off on average (16% of their size). That missed our marks, but beat predicting no change between like cases. The others' mean misses were: HISS 0.36 eV (17%), r²SCAN 0.39 eV (18%). At the Si and Ge of a channel, its barriers counted from H₂ in the gas were on average 0.33 eV too low (21%), and its energies to free an H atom 0.48 eV too high (18%). Some of the measured barriers count from H₂ dissolved in the oxide, which could move that first error by 0.1 eV (6%) either way. Those are all in Si, SiGe, SiC or SiO₂, and no other material's, passivant's or step's energy was checked."], "members": [{"member": "H that leaves", "note": "The step is H in the O vacancy → the vacancy + H on a nearby anion, in a cell of charge +1. The two paths differ in whether In27–O252 changes, so some of the functionals' spread may come from that.", "HSE06": 1.92, "HISS": 2.19, "r²SCAN": 1.87}, {"member": "a proton that strips its H", "note": "The step is H in the O vacancy + H on a nearby anion → the vacancy + H₂, in a cell of charge +2. In r²SCAN another route's start, with the reactants placed otherwise, lies 0.47 eV under this one's, so the barrier from there is that much higher. The two paths differ in whether Ga5–H271 changes, so some of the functionals' spread may come from that.", "HSE06": 0.65, "HISS": 0.67, "r²SCAN": 0.58}], "agreement": {"margin": 0.05, "all methods": {"on_each_member's_sign": {"agree": 2, "disagree": 0}, "on_each_pair's_order": {"agree": 1, "disagree": 0}}, "HISS against HSE06": {"on_each_member's_sign": {"agree": 2, "disagree": 0}, "on_each_pair's_order": {"agree": 1, "disagree": 0}, "mean_difference": 0.145, "mean_absolute_difference_as_percent_of_the_mean_size": 11.3, "mean_absolute_difference_in_changes_between_members_as_percent_of_their_mean_size": 19.7}, "r²SCAN against HSE06": {"on_each_member's_sign": {"agree": 2, "disagree": 0}, "on_each_pair's_order": {"agree": 1, "disagree": 0}, "mean_difference": -0.06, "mean_absolute_difference_as_percent_of_the_mean_size": 4.7, "mean_absolute_difference_in_changes_between_members_as_percent_of_their_mean_size": 1.6}}}, {"quantity": "the reverse barrier, in eV", "methods_and_checks": [{"for": ["H that leaves", "a proton that strips its H"], "about": "Plane-wave PAW DFT, with waves that fade out about a cutoff of 510 eV and end at 561, the one k-point (¼, ¼, ¼) and 0.01 eV of Gaussian smearing. A learned potential proposed each route, and r²SCAN and HSE06 each relaxed its ends and its elastic band, unless a member's note says otherwise. The other hybrids are single points on HSE06's path, and the other functionals on r²SCAN's. Each member has its own lowest route, so the partner atoms can differ, as well as what the series changes. A route has a start and an end. Each is this route's own local minimum, with the reactants or the products side by side, and their lowest form can lie well under it. Against 10 measured activation energies of H₂'s reaction with dangling bonds and of the H's loss, with zero-point terms, HSE06 was 0.35 eV off on average (16% of their size). That missed our marks, but beat predicting no change between like cases. The others' mean misses were: HISS 0.36 eV (17%), r²SCAN 0.39 eV (18%). At the Si and Ge of a channel, its barriers counted from H₂ in the gas were on average 0.33 eV too low (21%), and its energies to free an H atom 0.48 eV too high (18%). Some of the measured barriers count from H₂ dissolved in the oxide, which could move that first error by 0.1 eV (6%) either way. Those are all in Si, SiGe, SiC or SiO₂, and no other material's, passivant's or step's energy was checked."}, {"for": ["H₂"], "about": "Plane-wave PAW DFT, with waves that fade out about a cutoff of 510 eV and end at 561, the one k-point (¼, ¼, ¼) and 0.01 eV of Gaussian smearing. A learned potential proposed each route, and r²SCAN and HSE06 each relaxed its ends and its elastic band, unless a member's note says otherwise. The other hybrids are single points on HSE06's path, and the other functionals on r²SCAN's. Each member has its own lowest route, so the partner atoms can differ, as well as what the series changes. A route has a start and an end. Each is this route's own local minimum, with the reactants or the products side by side, and their lowest form can lie well under it. A site alone was relaxed once from the clean stack's structure, with no search for lower forms. Against 10 measured activation energies of H₂'s reaction with dangling bonds and of the H's loss, with zero-point terms, HSE06 was 0.35 eV off on average (16% of their size). That missed our marks, but beat predicting no change between like cases. The others' mean misses were: HISS 0.36 eV (17%), r²SCAN 0.39 eV (18%). At the Si and Ge of a channel, its barriers counted from H₂ in the gas were on average 0.33 eV too low (21%), and its energies to free an H atom 0.48 eV too high (18%). Some of the measured barriers count from H₂ dissolved in the oxide, which could move that first error by 0.1 eV (6%) either way. Those are all in Si, SiGe, SiC or SiO₂, and no other material's, passivant's or step's energy was checked."}], "members": [{"member": "H that leaves", "note": "The step is H in the O vacancy → the vacancy + H on a nearby anion, in a cell of charge +1. The two paths differ in whether In27–O252 changes, so some of the functionals' spread may come from that.", "HSE06": 0.95, "HISS": 1.06, "r²SCAN": 0.83}, {"member": "H₂", "note": "The step is the O vacancy + H₂ → 2 H on its cations. The two paths differ in whether O89–Al143 changes, so some of the functionals' spread may come from that.", "HSE06": 1.45, "HISS": 1.61, "r²SCAN": 1.38, "r²SCAN+rVV10": 1.36, "RPBE": 1.2}, {"member": "a proton that strips its H", "note": "The step is H in the O vacancy + H on a nearby anion → the vacancy + H₂, in a cell of charge +2. In r²SCAN another route's start, with the reactants placed otherwise, lies 0.47 eV under this one's, so the barrier from there is that much higher. The two paths differ in whether Ga5–H271 changes, so some of the functionals' spread may come from that.", "HSE06": 1.05, "HISS": 1.14, "r²SCAN": 1.0}], "agreement": {"margin": 0.05, "all methods": {"on_each_member's_sign": {"agree": 3, "disagree": 0}, "on_each_pair's_order": {"agree": 3, "disagree": 0}}, "HISS against HSE06": {"on_each_member's_sign": {"agree": 3, "disagree": 0}, "on_each_pair's_order": {"agree": 3, "disagree": 0}, "mean_difference": 0.12, "mean_absolute_difference_as_percent_of_the_mean_size": 10.4, "mean_absolute_difference_in_changes_between_members_as_percent_of_their_mean_size": 14.0}, "r²SCAN against HSE06": {"on_each_member's_sign": {"agree": 3, "disagree": 0}, "on_each_pair's_order": {"agree": 3, "disagree": 0}, "mean_difference": -0.08, "mean_absolute_difference_as_percent_of_the_mean_size": 7.0, "mean_absolute_difference_in_changes_between_members_as_percent_of_their_mean_size": 14.0}}}, {"quantity": "the reaction energy, in eV", "methods_and_checks": ["Plane-wave PAW DFT, with waves that fade out about a cutoff of 510 eV and end at 561, the one k-point (¼, ¼, ¼) and 0.01 eV of Gaussian smearing. A learned potential proposed each route, and r²SCAN and HSE06 each relaxed its ends and its elastic band, unless a member's note says otherwise. The other hybrids are single points on HSE06's path, and the other functionals on r²SCAN's. Each member has its own lowest route, so the partner atoms can differ, as well as what the series changes. A route has a start and an end. Each is this route's own local minimum, with the reactants or the products side by side, and their lowest form can lie well under it. Against 10 measured activation energies of H₂'s reaction with dangling bonds and of the H's loss, with zero-point terms, HSE06 was 0.35 eV off on average (16% of their size). That missed our marks, but beat predicting no change between like cases. The others' mean misses were: HISS 0.36 eV (17%), r²SCAN 0.39 eV (18%). At the Si and Ge of a channel, its barriers counted from H₂ in the gas were on average 0.33 eV too low (21%), and its energies to free an H atom 0.48 eV too high (18%). Some of the measured barriers count from H₂ dissolved in the oxide, which could move that first error by 0.1 eV (6%) either way. Those are all in Si, SiGe, SiC or SiO₂, and no other material's, passivant's or step's energy was checked."], "members": [{"member": "H that leaves", "note": "The step is H in the O vacancy → the vacancy + H on a nearby anion, in a cell of charge +1. The two paths differ in whether In27–O252 changes, so some of the functionals' spread may come from that.", "HSE06": 0.97, "HISS": 1.13, "r²SCAN": 1.04}, {"member": "a proton that strips its H", "note": "The step is H in the O vacancy + H on a nearby anion → the vacancy + H₂, in a cell of charge +2. In r²SCAN another route's start, with the reactants placed otherwise, lies 0.47 eV under this one's, so the barrier from there is that much higher. The two paths differ in whether Ga5–H271 changes, so some of the functionals' spread may come from that.", "HSE06": -0.4, "r²SCAN": -0.41}]}]}